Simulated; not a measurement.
{"property": "XPS core-level shifts at a defect", "host": "rhombohedral LaAlO₃", "formula": "LaAlO3", "space_group": "R-3c", "defect": "an interstitial H", "symbol": "H_i(-1)", "charge": -1, "series": ["Core-level shifts of the host's atoms around an interstitial guest in rhombohedral LaAlO₃"], "method": "Every value is calculated by DFT, and not measured, in the plane-wave PAW program VASP 6.6.1. The cell has 160 sites, on a lattice from r²SCAN in our DFT code, with one mean-value k-point, a cutoff of 410 eV and the PAW files Al_GW, H, La and O. The start is the lowest state of this charge in an earlier search of many sites, shapes and spins, in r²SCAN and HSE06. Its relaxation is in the meta-GGA r²SCAN, as a closed shell. That state's bonds, charges and core levels are used to choose at most three atoms, within 5.5 Å of the defect. On that structure, r²SCAN, the screened hybrid HSE06 and the GGA PBEsol give each one's binding energy as the difference of two total energies (ΔSCF), without and with a whole core hole. Its electron leaves the cell, the valence electrons relax, and the atoms and the other core electrons are held. The hole has no spin, and there is no spin–orbit coupling. Such an energy holds a constant of the PAW file, so only its shift is given, from a reference in the same supercell. Our own code aligns each cell with the perfect one by its far atoms' core levels, and takes out the potential of a charged defect's images, as Kumagai and Oba's point charges (Phys. Rev. B 89, 195205) in the crystal's calculated static permittivity. Bader charges are from critic2, with the smooth valence density summed in the whole density's basins, so they can differ from all-electron ones. The warm-ups start from neutral atoms' density, which in a charged cell draws a harmless warning from VASP's mixer (BRMIX).", "definitions": "A positive shift is to a higher binding energy. It's that between two peaks of one sample, with one Fermi level, in the limit of few defects. A defect that moves the Fermi level also moves all the peaks together, which isn't counted. A charged defect's own potential is counted, with no screening by free carriers or by a nearby defect of the other sign. The initial-state part is from the Kohn–Sham core level in the ground state, and the screening part is the rest, which is negative where the electrons screen the hole better than at the reference. The final state is the one that an SCF with a closed shell reached, and there are no satellites, widths or intensities. Few atoms lie beside a dilute defect, so a shift doesn't show that its peak could be seen. A small v is a vacancy.", "lab_check": "This method missed its lab check, whose mark was a mean miss of 25%. On 36 shifts of a host's atom with one or two known bonds changed, r²SCAN's mean miss was 0.63 eV, or 56% of the measured shifts' mean size (59% in HSE06 and 52% in PBEsol). Of the 34 that were measured at 0.3 eV or more, it gave 33 the right sign and 1 almost no shift, but it gave the smaller shift of Si–H in silicon the wrong sign. All are lines of O, C, Si, Ge or As, so no metal's line was checked, and none was measured at a lone defect in a bulk crystal. They are of the same bond at a surface, at an interface or in a film, where its strain, screening and charge differ. Our shift was too large in 13 of the 14 where our defect was charged (mostly O–H), and too small in 15 of the 22 where it was neutral. On 6 shifts between two forms of a guest, mostly in heavily doped or implanted samples, r²SCAN's mean miss was 2.55 eV (89%), with every sign right. Most of that miss is from two shifts in SiO₂ between forms of opposite charge, which it made about 2.5 times too large.", "known_error": "In our tests in r²SCAN, a cell about twice as large moved 35 shifts at 16 charged defects by a mean 0.02 eV (1.5% of their mean size) and at most 0.08, and 12 shifts at 6 neutral ones by a mean 0.04 eV (6%) and at most 0.15, at a deep defect in silicon. A cutoff of 600 eV with harder PAW files for the light elements moved 20 shifts by a mean 0.01 eV (0.7%). Like atoms' core levels in the perfect cells differ by up to 0.04 eV, and mostly by under 0.01, so a shift of under 0.1 eV means little. Searching 61 defects again, with three times the random moves, found a lower state at 7 of their 183 stable charges (4%).", "notes": ["H has no core level.", "In our tests on a few gas molecules, the frozen core of this PAW file for Al put two Al 2p shifts a mean 0.15 eV (12%) off all-electron ΔSCF's in PySCF."], "lines": [{"line": "O 1s", "atom": "O4", "which": "of the O at and around the defect, the one with the largest initial-state shift, which is on or near a site of its own, 2.1 Å from the nearest part of the defect", "neighbours_in_r²SCAN": "2 Al at 1.92 Å and 4 La at 2.45 to 2.95 Å", "Bader_charge_in_r²SCAN_e": -1.53, "against": "the line of O in the perfect crystal", "shift_eV": {"r²SCAN": -0.36, "HSE06": -0.39, "PBEsol": -0.31}, "agreement_between_methods": "The three methods agree on the sign. They span 0.08 eV, or 23% of their mean size.", "parts_in_r²SCAN_eV": {"initial_state": -0.23, "screening": -0.13}, "alignment_and_images_included_in_r²SCAN_eV": -0.1, "reference_sites_in_r²SCAN": [{"neighbours": "2 Al at 1.90 Å and 4 La at 2.52 to 2.85 Å", "Bader_charge_e": -1.55}]}, {"line": "Al 2p", "atom": "Al21", "which": "of the Al at and around the defect, the one with the largest initial-state shift, which is on or near a site of its own, 4.7 Å from the nearest part of the defect", "neighbours_in_r²SCAN": "6 O at 1.90 to 1.91 Å", "Bader_charge_in_r²SCAN_e": 2.52, "against": "the line of Al in the perfect crystal", "shift_eV": {"r²SCAN": -0.07, "HSE06": -0.07, "PBEsol": -0.07}, "agreement_between_methods": "The three methods agree that it's within 0.1 eV of zero. They span 0.00 eV.", "parts_in_r²SCAN_eV": {"initial_state": -0.06, "screening": -0.01}, "alignment_and_images_included_in_r²SCAN_eV": -0.09, "reference_sites_in_r²SCAN": [{"neighbours": "6 O at 1.90 Å", "Bader_charge_e": 2.52}]}], "structure_in_r²SCAN": {"shape": "One H lies between the sites, with 2 La at 1.93 Å and 4 O at 2.09 to 2.10 Å.", "largest_force_eV_per_Å": 0.03, "triplet_above_the_closed_shell_at_this_structure_and_k_point_eV": 3.08, "nearest_and_most_shifted_atoms": {"columns": "atom, x, y and z (Å from the defect's middle), Bader charge (e), and initial-state shift (eV; Al 2p, La 3d and O 1s) from its own site in the perfect crystal, or for one of the defect's own atoms from its reference", "rows": ["H1 0.000 0.000 0.000 -0.42 –", "La2 0.023 1.580 1.113 +2.03 -0.85", "La3 -0.021 -1.578 -1.115 +2.03 -0.85", "O4 1.480 -0.742 1.278 -1.53 -0.23", "O5 -1.478 0.743 -1.280 -1.53 -0.23", "O6 -1.487 -0.961 1.135 -1.53 -0.22", "O7 1.487 0.962 -1.137 -1.53 -0.22", "Al8 0.001 -1.559 2.198 +2.52 -0.01", "Al9 0.000 1.560 -2.200 +2.52 -0.01", "Al10 -2.701 0.000 -0.002 +2.52 -0.03", "Al11 2.702 0.001 0.000 +2.52 -0.02", "O12 -2.523 1.547 1.085 -1.56 -0.14", "O13 2.523 -1.546 -1.088 -1.56 -0.14", "O14 -0.178 -0.016 3.294 -1.56 -0.11", "O15 0.177 -3.104 1.105 -1.56 -0.11", "O16 0.179 0.017 -3.295 -1.56 -0.11", "La17 2.683 -0.010 3.280 +2.14 -0.24", "La18 -2.682 0.012 -3.282 +2.14 -0.24", "La19 -2.681 -3.099 1.101 +2.14 -0.24", "La20 2.683 3.100 -1.104 +2.14 -0.24", "Al21 2.695 3.101 2.185 +2.52 -0.06"]}, "primitive_cell_Å": ["-2.6844 1.5498 4.3704", "-2.6844 -1.5498 -4.3704", "0.0000 -3.0997 4.3704"], "supercell_matrix": [[-1, 1, -1], [-1, 1, 3], [3, 1, -1]], "nearest_image_Å": 13.1}, "run_times": ["r²SCAN relaxation in VASP, with core levels and a triplet's single point (161 atoms): 2,082 s on 16 vCPUs (AMD EPYC).", "r²SCAN relaxation of the perfect cell in VASP, with core levels (160 atoms): 335 s on 16 vCPUs (Intel Xeon).", "r²SCAN single points without a core hole and with each, in VASP, from a semilocal warm-up, 3 runs (160 to 161 atoms): 584 to 1,023 s each on 16 vCPUs (AMD EPYC, Intel Xeon).", "HSE06 single point without a core hole, in VASP, from a semilocal warm-up, 2 runs (160 to 161 atoms): 1,939 to 2,404 s each on 16 vCPUs (AMD EPYC).", "HSE06 single point with a core hole, in VASP, from a semilocal warm-up, 4 runs (160 to 161 atoms): 1,308 to 2,473 s each on 16 vCPUs (AMD EPYC, Intel Xeon).", "PBEsol single points without a core hole and with each, in VASP, from a semilocal warm-up, 3 runs (160 to 161 atoms): 439 to 796 s each on 16 vCPUs (AMD EPYC).", "PBEsol single point without a core hole, in VASP, from a semilocal warm-up (160 atoms): 353 s on 16 vCPUs (AMD EPYC).", "r²SCAN single point in VASP, and its Bader charges in critic2, 2 runs (160 to 161 atoms): 338 to 486 s each on 16 vCPUs (Intel Xeon)."]}